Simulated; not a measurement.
{"formula": "Rb3AlO3", "space_group": "C2/m", "property": "refractive index and optical absorption", "method": {"name": "r²SCAN by independent particles, moved to HSE06's gap, without excitons, local fields, phonons or spin–orbit coupling", "program": "dft", "known_error": "In our tests on 54 crystals with direct gaps over 1.2 eV, it missed the refractive index measured below the gap by 3% on average, while Abbe numbers were about a quarter too high, and absorption near the edge was often only half the measured."}, "notes": ["The remaining notes are on the crystal's structure and ground state.", "The gap in r²SCAN is typically 20 to 30% too narrow, by our tests."], "caution": "The crystal's structure or ground state is in some doubt; see the notes after the results.", "values": {"refractive_index_at_long_wavelengths": 1.66, "electronic_permittivity": 2.75, "refractive_index_at_589_nm": 1.68, "refractive_index_at_589_nm_by_polarisation": {"at 34° from a": 1.67, "along b": 1.68, "at 48° from c": 1.69}, "birefringence_at_long_wavelengths": 0.01, "birefringence_at_589_nm": 0.011, "abbe_number": 41, "onset_of_direct_absorption_at_1_per_μm_eV": 4.93, "onset_above_band_gap_eV": 0.65, "onset_of_direct_absorption_at_10_per_μm_eV": 5.62, "direct_absorption_at_589_nm_per_μm": 0, "efficiency_of_an_ideal_solar_cell_0.5_μm_thick_by_direct_absorption_percent": 0.0}, "structure": {"cell": {"a": 7.27, "b": 11.414, "c": 6.773, "beta": 104.38}, "sites": [["Rb", "4g", 0, 0.1974, 0], ["Rb", "4h", 0, 0.268, 0.5], ["Rb", "4i", 0.3701, 0, 0.1528], ["Al", "4i", 0.1566, 0, 0.6457], ["O", "4i", 0.0979, 0, 0.3662], ["O", "8j", 0.226, 0.3735, 0.2387]], "relaxed_in": "r²SCAN", "starting_structure": "a calculated one from the Materials Project"}, "ground_state": {"method": "r²SCAN", "program": "dft", "energy_above_hull_meV_per_atom": 0, "magnetic_order": "none"}, "notes_on_the_results": {"notes": ["Every transition is moved up by 0.87 eV, which makes the least direct gap 4.29 eV, as in HSE06. That is also its band gap.", "The transition across r²SCAN's least direct gap, at Γ, is forbidden or nearly so: its Kane energy 2|p|²/m is under 0.01 eV. The first transition at that point whose mean Kane energy is 1 eV or more lies 0.62 eV higher.", "Direct absorption that is under 1 per μm, but can still matter in a thick piece, begins at the least direct gap of 4.29 eV.", "Some polarisation reaches 1 per μm at 4.76 eV, and at 5.16 eV all of them do, a spread of 0.40 eV. The first polarisation lies along b and the last at 30° from c, 90° apart.", "Up to 11 eV, the mean ε₂, smoothed, has peaks of 2.4 at 8.0 eV and 2.2 at 9.3 eV.", "The onsets share the error of HSE06's gap. In our tests on crystals other than halides to which it gave 4 to 6 eV, HSE06 missed 14 measured band gaps by 0.4 eV on average, nearly always too narrow, and 28 edges of absorption by as much, either way.", "The remaining notes are on the crystal's structure and ground state.", "Learned potentials relaxed some other structures of this formula and put them higher, and DFT didn't calculate them, so one may still be lower."]}, "run_times": {"this_property": ["HSE06 single point with band energies (14 atoms, 3×3×3 k-mesh, bands at 5 k-points): 13 s on 16 vCPUs (AMD EPYC).", "r²SCAN single point with independent-particle optics, 2 runs (14 atoms, 4×4×4 k-mesh): 13 s (1 k-point for the optics, 26 empty bands) and 4.1 min (54 empty bands) on 4 vCPUs (AMD EPYC).", "Together these used 21 vCPU-minutes."]}}